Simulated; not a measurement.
{"formula": "Co3Pt", "space_group": "P6_3/mmc", "property": "surface energy and work function", "of": {"face": "(0 0 0 1)", "termination": "Co3Pt, with Co3Pt at 2.05 Å beneath it as cut"}, "method": {"name": "r²SCAN on a slab", "program": "dft", "known_error": "In our r²SCAN tests on four faces of Fe and Ni, work functions were 0.25 to 1.0 eV too low, and Fe's mean surface energy matched measurement; other magnets' are untested."}, "notes": ["The slab was started in the crystal's magnetic order, and no other was tried at the face.", "The surface stress is rough: in our test on one face of a metal, it went from 0.8 to 1.9 N/m with the mesh and the thickness.", "The moments are sizes, for each element's outermost atoms, however deep those lie. Each is within a sphere whose radius is about 0.4 of its atom's shortest bond, so a change in that bond at the face changes the value by that alone.", "The cut breaks 25.7 Co–Co (2.49 Å) and 25.7 Co–Pt (2.60 Å) bonds per nm², for the two new faces together.", "The slab is bare and stoichiometric. A learned potential (PET-OMat) chose its cut and starting positions, from which r²SCAN relaxed it. A reconstruction may have been missed, and no other thickness was tried.", "The values leave out spin–orbit coupling.", "The remaining notes are on the crystal's structure and ground state.", "r²SCAN can give a metal moments that are too large, or that the real one lacks, and can choose the wrong order."], "values": {"surface_energy_J_per_m2": 2.1, "work_function_eV": 4.91, "tensile_surface_stress_averaged_over_directions_N_per_m": 2.6, "outer_atoms_move_out_from_slab_middle_A": {"Co": -0.07, "Pt": 0.06}, "moment_within_spheres_of_topmost_atoms_μB": {"Co": 2.11, "Pt": 0.38}, "their_moment_within_spheres_in_the_crystal_μB": {"Co": 2.05, "Pt": 0.35}}, "structure": {"cell": {"a": 5.194, "c": 4.108}, "sites": [["Co", "6h", 0.8433, 0.6866, 0.25], ["Pt", "2c", "1/3", "2/3", 0.25]], "relaxed_in": "r²SCAN", "starting_structure": "a calculated one from the Materials Project", "slab": {"atoms": 24, "thickness_A": 12.3, "surface_cell": {"a": 5.19, "b": 5.19, "gamma": 120.0}}}, "ground_state": {"method": "r²SCAN", "program": "dft", "energy_above_hull_meV_per_atom": 0, "magnetic_order": "ferromagnetic"}, "run_times": {"this_property": ["The learned potential PET-OMat, first guess at the structure, which DFT may not use (8 atoms): 9 s on 4 vCPUs (AMD EPYC).", "The learned potential PET-OMat, screening and relaxations of candidate slabs, 3 runs (at most 96 atoms): from 43 s (1 face) to 78 s (12 faces) on 16 vCPUs, summing to 3.0 min.", "r²SCAN relaxation in a fixed cell, 2 runs (24 atoms, spin-polarised, cell with vacuum, 5 steps): 73 s (49 k-points) and 2.2 min (63 k-points) on 4 vCPUs (Intel Xeon 6975P-C).", "r²SCAN relaxation in a fixed cell (32 atoms, 49 k-points, spin-polarised, cell with vacuum, 5 steps): 6 s on one H100 GPU.", "r²SCAN single point, 5 runs (spin-polarised): from 29 s (8 atoms, 1,936 k-points) to 3.3 min (24 atoms, 154 k-points, cell with vacuum) on 4 vCPUs (Intel Xeon), summing to 9.7 min.", "r²SCAN single point (32 atoms, 121 k-points, spin-polarised, cell with vacuum): 2.0 min on 16 vCPUs (Intel Xeon).", "Together these used 2.2 vCPU-hours and 6 s of an H100.", "These runs were for 3 cuts of its faces together."]}}